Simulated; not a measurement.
{"material": "amorphous SiO₂/largely crystalline HfO₂ with an oxide layer of 75% B and 25% La", "family": "dipole layers between amorphous silica and largely crystalline hafnia", "design": {"dopant": "B", "codopant": "La", "share": 25}, "added_cations_1e14_per_cm2": {"B": 5.44, "La": 1.81}, "method": "Learned potentials made this structure. NEP89 quenched the two films, and PET-MAD relaxed them, and then, with every mass set to 25 u, melted the middle of the stack at 5000 K, held it at 3200 K for 4.5 ps, cooled it to 1400 K in 9 ps and then to 100 K, and relaxed it. r²SCAN at 500 eV (PAW, Γ point, dipole correction) then relaxed it for up to 12 steps, towards 0.12 eV/Å. Atoms tagged 0 stayed where the potentials put them, and those tagged 2 moved as one body. The undoped stacks' and crystalline oxides' values were calculated beforehand in the DFT code, with the same PAW files. A threshold shift is the vacuum step of a blank, which is the same stack with a layer of HfO₂, less this stack's.", "check_against_measurements": "This method missed its check: for six elements, differences between mean shifts were 0.32 V off, where 0.25 was allowed and predicting no change gives 0.44. That supports a large change's direction, and not its size. The other quantities are unchecked.", "limits": "There is no silicon channel, gate metal or fixed charge, and the layer was put at the interface by hand. The potentials have no explicit long-range electrostatics. PET-MAD's energies favour large dipoles more than r²SCAN's do, so it probably exaggerates differences between layers. The slab's free faces can set its gap. The melt's height is fixed by an assumed volume for each oxide, which the added thickness mostly repeats.", "note": "This is one small glass. Its step scatters from glass to glass by 0.6 to 1.2 V, depending on the layer, so only the mean of many is a prediction. A state's shares are as the DFT code divides it among the atoms, and another division would give other shares.", "zero_of_the_shifts": "The blank only adds HfO₂ to HfO₂, which should shift nothing, yet its vacuum step lies 0.26 ± 0.05 V from that of the stack with no layer, for an unknown cause. So the zero of these shifts is unsure by about that much, and those from the blank were mostly more negative than the measured ones.", "threshold_shift_of_all_cells_V": {"mean": -0.348, "standard_error": 0.078, "cells": 126, "mean_from_the_stack_with_no_layer": -0.085}, "r2SCAN": {"vacuum_step_hafnia_less_silica_eV": -1.688, "slab_gap_eV": 3.674, "highest_filled_state_shares": {"Si": 0.0, "O": 0.95, "Hf": 0.04, "La": 0.0, "B": 0.01}, "lowest_empty_state_shares": {"Si": 0.0, "O": 0.39, "Hf": 0.61, "La": 0.0, "B": 0.0}, "threshold_shift_V": 0.448, "largest_force_left_eV_per_angstrom": 0.308, "dopants": {"B": {"effective_coordination_number": 2.99, "oxygen_bond_angstrom": 1.37, "share_of_its_oxygens_on_Si": 0.44, "share_of_its_oxygens_on_Hf": 0.44}, "La": {"effective_coordination_number": 6.56, "oxygen_bond_angstrom": 2.503, "share_of_its_oxygens_on_Si": 0.38, "share_of_its_oxygens_on_Hf": 0.85}}, "Si_O_Si_bridges": 40, "oxygens_on_one_Si": 16, "O_O_bonds": 0}, "structure_from_the_learned_potentials": {"cell_angstrom": [10.5, 10.5, 29.0], "elements": "Si Si O O O O Si Si O Si Si Si O O Si O O O O O Si Si Si O Si Si O O Si Si O Si O O O O O Si Si O O O O O O O O O O O Si O Si O O O Si O O O Si O O O O O O O O Si Si O O O O O Hf Hf Hf O O O Hf O O O O O Hf O Hf O Hf O O O O Hf O O Hf O Hf Hf Hf O O Hf Hf O Hf O O O O O Hf O O O O O Hf Hf Hf O Hf O Hf O O O O O O Hf O O O O O Hf O Hf O O O O O La O O O O O La B B O B B B B O", "tags": "11101110100010000010101010011111000100001110011001001010010111100110010111211111121212222121212112221222111211222212111221212112221111222222112111111111111111111111", "positions_angstrom": [[3.005, 1.167, 11.604], [8.375, 0.772, 9.312], [1.69, 6.016, 9.917], [2.651, 1.291, 7.324], [8.202, 2.068, 10.237], [8.872, 8.746, 12.603], [6.142, 7.493, 15.659], [8.625, 1.405, 6.215], [9.852, 7.136, 14.509], [2.862, 2.906, 7.255], [1.826, 6.92, 8.608], [10.411, 3.842, 6.165], [4.988, 6.383, 15.734], [6.499, 3.457, 7.488], [7.624, 4.631, 7.532], [4.256, 3.054, 6.334], [7.015, 5.874, 6.708], [8.949, 10.359, 5.792], [6.849, 7.317, 14.161], [7.37, 8.236, 5.667], [8.275, 9.344, 11.257], [3.783, 0.12, 7.362], [4.054, 3.636, 10.107], [3.461, 9.398, 6.331], [6.517, 6.01, 13.206], [7.291, 8.768, 8.873], [8.755, 1.414, 7.858], [3.423, 4.6, 11.232], [10.138, 7.903, 13.136], [7.017, 4.809, 10.512], [9.253, 10.26, 10.288], [1.666, 3.844, 14.723], [2.096, 7.242, 5.462], [6.136, 8.044, 7.983], [7.091, 1.838, 5.729], [2.993, 4.176, 13.842], [9.135, 4.276, 7.078], [0.604, 6.722, 5.949], [6.324, 7.329, 6.519], [3.176, 3.6, 8.713], [6.824, 6.05, 11.592], [2.068, 0.322, 10.59], [7.927, 3.927, 11.518], [7.843, 4.937, 9.096], [9.776, 2.42, 5.583], [4.933, 5.686, 13.17], [1.574, 8.487, 9.108], [1.421, 3.504, 6.748], [3.222, 7.095, 7.784], [10.475, 6.95, 11.835], [3.409, 7.758, 6.306], [8.639, 8.682, 7.914], [1.171, 5.964, 11.445], [4.869, 7.239, 5.798], [4.75, 8.482, 13.589], [10.0, 7.893, 5.684], [8.78, 8.806, 6.265], [3.945, 2.17, 10.766], [7.026, 10.352, 9.121], [8.75, 1.249, 15.492], [3.504, 5.198, 12.718], [9.748, 2.602, 12.07], [2.106, 1.798, 12.82], [5.224, 0.85, 7.138], [3.758, 9.966, 8.823], [3.095, 8.566, 11.218], [5.592, 4.147, 10.046], [0.204, 5.249, 5.328], [0.657, 6.54, 7.566], [2.639, 9.415, 9.926], [5.748, 2.313, 6.616], [7.677, 8.149, 10.297], [6.719, 0.328, 14.678], [2.697, 0.091, 17.638], [7.819, 2.399, 23.666], [9.023, 2.306, 19.469], [7.328, 7.363, 18.813], [4.511, 4.292, 19.502], [4.116, 7.541, 19.808], [6.087, 6.097, 19.848], [10.084, 0.595, 17.72], [2.57, 5.904, 23.66], [10.45, 7.526, 19.391], [10.261, 2.402, 23.609], [4.032, 0.228, 12.434], [7.821, 5.898, 23.661], [2.563, 9.403, 23.664], [10.215, 7.655, 21.652], [8.966, 7.651, 23.239], [8.97, 6.225, 18.854], [6.379, 9.399, 22.139], [0.762, 9.516, 19.963], [8.967, 0.648, 23.241], [7.013, 1.636, 17.836], [7.492, 4.146, 21.849], [0.252, 3.878, 13.875], [8.711, 8.903, 19.376], [3.713, 0.65, 23.239], [4.965, 0.649, 21.654], [7.494, 0.647, 21.853], [2.834, 8.768, 13.273], [4.966, 7.648, 21.652], [3.713, 7.652, 23.236], [3.716, 4.151, 23.241], [9.681, 0.286, 19.593], [3.492, 9.453, 19.929], [1.845, 2.262, 15.138], [1.13, 5.904, 22.133], [4.525, 9.61, 17.692], [4.976, 0.859, 18.686], [6.379, 5.898, 22.138], [7.493, 7.65, 21.851], [4.965, 4.149, 21.656], [10.217, 0.65, 21.653], [1.028, 2.132, 19.986], [10.262, 5.903, 23.606], [2.856, 0.85, 19.527], [0.471, 7.607, 17.493], [5.563, 8.938, 16.155], [2.243, 7.654, 21.845], [2.244, 0.653, 21.848], [2.529, 7.872, 15.202], [6.378, 2.396, 22.139], [8.823, 2.232, 17.243], [1.127, 9.404, 22.134], [6.095, 2.689, 19.807], [5.74, 10.07, 13.194], [10.257, 9.404, 23.608], [1.13, 2.402, 22.136], [2.568, 2.403, 23.665], [3.958, 4.91, 17.725], [5.79, 8.666, 19.044], [10.189, 3.774, 17.604], [7.3, 7.128, 16.816], [5.004, 9.399, 23.606], [8.966, 4.148, 23.236], [5.01, 2.399, 23.613], [5.012, 5.903, 23.612], [7.815, 9.399, 23.672], [2.244, 4.152, 21.849], [3.403, 5.799, 20.221], [10.454, 3.781, 19.536], [10.216, 4.148, 21.651], [3.195, 6.299, 16.469], [0.758, 5.763, 19.997], [1.607, 4.994, 15.855], [7.153, 2.564, 14.27], [7.018, 10.212, 11.769], [3.504, 7.771, 17.851], [1.036, 9.489, 16.14], [2.352, 6.378, 12.576], [0.799, 8.977, 13.406], [2.493, 0.076, 14.488], [0.655, 4.433, 11.61], [8.107, 3.866, 16.022], [9.609, 5.82, 16.289], [7.581, 1.354, 14.821], [2.17, 1.347, 14.143], [7.345, 4.892, 14.033], [8.65, 2.816, 11.27], [0.045, 3.628, 12.528], [6.057, 1.745, 18.805], [7.527, 3.767, 14.785], [3.412, 2.709, 19.64]]}, "structure_after_r2SCAN": {"cell_angstrom": [10.5, 10.5, 29.0], "elements": "Si Si O O O O Si Si O Si Si Si O O Si O O O O O Si Si Si O Si Si O O Si Si O Si O O O O O Si Si O O O O O O O O O O O Si O Si O O O Si O O O Si O O O O O O O O Si Si O O O O O Hf Hf Hf O O O Hf O O O O O Hf O Hf O Hf O O O O Hf O O Hf O Hf Hf Hf O O Hf Hf O Hf O O O O O Hf O O O O O Hf Hf Hf O Hf O Hf O O O O O O Hf O O O O O Hf O Hf O O O O O La O O O O O La B B O B B B B O", "tags": "11101110100010000010101010011111000100001110011001001010010111100110010111211111121212222121212112221222111211222212111221212112221111222222112111111111111111111111", "positions_angstrom": [[3.331, 0.976, 11.505], [8.36, 0.777, 9.303], [1.776, 5.937, 9.863], [2.651, 1.291, 7.324], [8.112, 2.071, 10.202], [8.938, 8.656, 12.528], [6.212, 7.303, 15.442], [8.625, 1.405, 6.215], [9.937, 7.1, 14.446], [2.862, 2.906, 7.255], [1.826, 6.92, 8.608], [10.411, 3.842, 6.165], [5.126, 6.138, 15.42], [6.499, 3.457, 7.488], [7.624, 4.631, 7.532], [4.256, 3.054, 6.334], [7.015, 5.874, 6.708], [8.949, 10.359, 5.792], [6.896, 7.374, 13.914], [7.37, 8.236, 5.667], [8.303, 9.374, 11.266], [3.783, 0.12, 7.362], [4.085, 3.498, 10.083], [3.461, 9.398, 6.331], [6.596, 5.978, 13.051], [7.291, 8.768, 8.873], [8.755, 1.414, 7.858], [3.308, 4.154, 11.348], [10.194, 7.826, 13.048], [6.998, 4.801, 10.476], [9.262, 10.3, 10.288], [1.752, 3.587, 14.713], [2.096, 7.242, 5.462], [6.136, 8.044, 7.983], [7.091, 1.838, 5.729], [3.117, 4.275, 14.068], [9.135, 4.276, 7.078], [0.604, 6.722, 5.949], [6.324, 7.329, 6.519], [3.176, 3.6, 8.713], [6.958, 6.104, 11.474], [2.156, 0.236, 10.649], [7.835, 3.886, 11.52], [7.843, 4.937, 9.096], [9.776, 2.42, 5.583], [5.1, 5.376, 12.908], [1.508, 8.501, 9.018], [1.421, 3.504, 6.748], [3.222, 7.095, 7.784], [10.598, 6.889, 11.77], [3.409, 7.758, 6.306], [8.639, 8.682, 7.914], [1.236, 5.842, 11.374], [4.869, 7.239, 5.798], [4.67, 8.068, 13.331], [10.0, 7.893, 5.684], [8.78, 8.806, 6.265], [4.197, 1.947, 10.535], [7.026, 10.352, 9.121], [8.209, 1.141, 15.072], [3.585, 4.996, 12.688], [9.684, 2.544, 12.014], [2.646, 1.714, 12.798], [5.224, 0.85, 7.138], [3.758, 9.966, 8.823], [3.026, 8.336, 11.02], [5.522, 4.245, 10.048], [0.204, 5.249, 5.328], [0.657, 6.54, 7.566], [2.615, 9.361, 9.855], [5.748, 2.313, 6.616], [7.669, 8.198, 10.308], [5.942, 0.608, 14.545], [2.574, -0.342, 17.354], [7.602, 1.919, 23.327], [8.876, 1.894, 19.13], [7.268, 6.98, 18.578], [4.349, 3.823, 19.137], [4.056, 7.042, 19.394], [5.95, 5.681, 19.537], [9.825, 0.178, 17.276], [2.352, 5.424, 23.321], [10.352, 7.099, 19.099], [10.044, 1.922, 23.27], [4.273, -0.15, 12.172], [7.604, 5.418, 23.322], [2.345, 8.923, 23.325], [9.997, 7.175, 21.313], [8.748, 7.171, 22.9], [8.879, 5.801, 18.512], [6.161, 8.919, 21.8], [0.643, 9.093, 19.63], [8.749, 0.168, 22.902], [6.832, 1.216, 17.557], [7.275, 3.666, 21.51], [0.41, 3.61, 13.774], [8.612, 8.49, 19.104], [3.496, 0.17, 22.9], [4.748, 0.169, 21.315], [7.277, 0.167, 21.514], [2.853, 8.551, 13.037], [4.748, 7.168, 21.313], [3.496, 7.172, 22.897], [3.498, 3.671, 22.902], [9.594, -0.095, 19.206], [3.394, 8.936, 19.554], [2.069, 2.026, 15.049], [0.912, 5.424, 21.794], [4.418, 9.23, 17.346], [4.839, 0.38, 18.456], [6.162, 5.418, 21.799], [7.276, 7.17, 21.512], [4.748, 3.669, 21.317], [9.999, 0.17, 21.314], [0.834, 1.565, 19.626], [10.044, 5.423, 23.267], [2.731, 0.363, 19.239], [0.403, 7.225, 17.242], [5.602, 8.772, 15.779], [2.026, 7.174, 21.506], [2.027, 0.173, 21.508], [2.522, 7.517, 14.93], [6.161, 1.916, 21.8], [8.596, 1.862, 16.894], [0.909, 8.924, 21.795], [5.904, 2.238, 19.525], [5.796, 9.665, 13.265], [10.04, 8.924, 23.269], [0.912, 1.922, 21.797], [2.35, 1.923, 23.326], [4.053, 4.555, 17.343], [5.702, 8.24, 18.649], [10.077, 3.304, 17.266], [7.351, 6.939, 16.569], [4.786, 8.919, 23.268], [8.749, 3.668, 22.897], [4.792, 1.919, 23.274], [4.794, 5.423, 23.273], [7.597, 8.919, 23.333], [2.026, 3.672, 21.51], [3.253, 5.339, 19.822], [10.351, 3.313, 19.174], [9.998, 3.668, 21.312], [3.276, 5.901, 16.062], [0.602, 5.29, 19.676], [1.51, 4.668, 15.884], [6.729, 2.743, 14.064], [7.116, 10.218, 11.944], [3.491, 7.358, 17.441], [0.951, 9.053, 15.832], [2.466, 6.192, 12.454], [0.827, 8.934, 13.326], [2.708, -0.175, 14.331], [0.599, 4.363, 11.538], [7.891, 3.681, 15.923], [9.579, 5.483, 16.042], [6.984, 1.469, 14.566], [2.505, 1.134, 14.063], [7.496, 5.005, 14.021], [8.57, 2.787, 11.247], [0.063, 3.498, 12.441], [5.894, 1.286, 18.533], [7.336, 3.788, 14.679], [3.19, 2.28, 19.156]]}, "run_times": ["melt and quench of 2 cells with the learned potential PET-MAD, 64 runs (164 atoms): 2,804 to 8,060 s each on 4 vCPUs (AMD EPYC, Intel Xeon).", "r²SCAN relaxation, 128 runs (164 atoms): 140 to 1,223 s each on 16 vCPUs (AMD EPYC, Intel Xeon).", "HSE06 single point, 4 runs (164 atoms): 433 to 554 s each on 16 vCPUs (AMD EPYC)."]}